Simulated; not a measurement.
{"material": "amorphous Si₄O₅N₂", "defect": "interstitial Na", "method": "These results are calculated by density functional theory, in the hybrid HSE06 unless a key names another functional. The film is modelled by 6 periodic cells, with no surface, which were chosen from 32 for a low energy, a wide gap and few dangling bonds. First learned NEP potentials quenched them from the melt at about 4 K/ps and a chosen density, with springs against gas molecules, and the learned PET-MAD-S 1.6 annealed those. r²SCAN then aged each by keeping whichever of over 100 local disturbances lowered it, and r²SCAN+rVV10 relaxed it to zero stress. Plain r²SCAN then relaxed its atoms once more. Each site is a random hollow of a cell. The film only relaxes about the defect, and isn't melted or annealed with it, so an impurity that was there during growth may be bonded otherwise. The search can move the defect by a bond or more, and to another place at each charge. Our plane-wave PAW DFT code relaxed each charge at fixed volume and spin, first in r²SCAN (500 eV) from distorted starts and from the neighbouring charges' structures, and then in HSE06 (450 eV) from the best of those, at the k-point (¼, ¼, ¼), with Γ too for the band edges. Spin–orbit coupling and zero-point motion are left out. Charged cells have Kumagai and Oba's correction, and vertical levels that of Gake et al., both in our own code, with the film's dielectric constants from perturbation theory in r²SCAN, at Γ in one to three of its cells.", "known_error": "In our tests, mostly on vacancies, H and main-group guests in oxides and nitrides, a site's thermodynamic level in HSE06 moved by 0.05 eV in VASP at the same structures (root mean square), by 0.2 in a cell four times as large, and by 0.2 with 60% more starts, which moved a mean of six sites by 0.1. Most hardly moved, and a few by 1 eV or more. Those starts moved HSE06's vertical levels by 0.4 eV, and formation energies in both HSE06 and r²SCAN by 0.2, apart from two sites in Si₃N₄. Where we compared them, HSE06's gaps of such cells lay from about 1.5 eV under measured ones (SiO₂ and AlN) to about 1 over (Nb₂O₅), so whether a level near an edge is in a real film's gap isn't settled.", "check_against_measurements": "We found no measured level of an identified defect in an amorphous nitride. In HSE06, eleven vertical levels in amorphous oxides were 0.9 eV from measured absorption, photoemission and detrapping energies (root mean square), which misses our bar of 0.6, though an absorption also has the attraction that these leave out. The error in a change was 1.2 eV, against 2.1 for predicting none. HSE06's thermodynamic levels in two silicate glasses failed against redox potentials in melts: under 80% of pairs were in order, and changes were worse than predicting none. A melt compensates each charge and these cells don't, and the errors follow the defect's charge, by about 1 eV for each unit.", "warnings": ["Some of these results are doubtful; see the notes after them."], "definitions": "A level is the Fermi level at which two relaxed charges are equal in energy, whatever barrier lies between them. A vertical level keeps the atoms of its first charge, and has no attraction between electron and hole. Each method's edges are its own highest filled and lowest empty levels of the same cell with nothing added. They can be tail states, and they and the film's own traps can lie on the miscoordinated atoms that a fast quench leaves. U is the level at which a charge gains an electron less that at which it loses one. It is given only at sites where every carrier is on or beside the defect, and the spin on the Na changes in both steps with no bond between anions made or broken, so its mean needn't be the difference of the mean levels. A carrier counts as spread if under about half of it lies in a sphere of 15 atoms' volume. So small a cell can't hold a shallow, hydrogen-like state. A state with no unpaired electron is spin-restricted. Each method has its own state of each charge, which is the lowest that it found, except that one with a spread carrier has to be 0.7 eV lower to count, and one with a carrier trapped elsewhere 0.5 eV. Charges that weren't tried can be lower, as the film itself can trap further carriers. A bond is any contact within 0.45 Å of the covalent radii's sum that no third atom bridges at over 80°. Formation energies have the Fermi level at the method's own valence edge, and exchange atoms with bcc Na. They leave out what the glass itself gained, where undoing the defect shows a gain. If the Na held all the change, its formal valence would be the charge. An atom's spin or share is that in its Voronoi cell.", "charges_tried": ["+1", "0"], "site": "5 of 6", "place_angstrom": [6.82, 3.42, 9.24], "the_host_cells_atoms_by_number_of_bonds_in_r2scan": {"N": {"2": 1, "3": 19}, "O": {"2": 49, "3": 1}, "Si": {"4": 40}}, "structure_before_relaxing_made_from_the_r2scan_host": {"lattice_angstrom": [[11.436, -0.091, 0.064], [-0.092, 11.406, 0.148], [0.065, 0.148, 11.152]], "positions_angstrom": {"N1": [10.45, 8.49, 7.92], "N2": [9.74, 11.21, 1.17], "N3": [2.96, 6.52, 1.05], "N4": [5.6, 7.33, 1.32], "N5": [2.16, 5.39, 9.82], "N6": [3.51, 3.82, 0.92], "N7": [4.33, 5.38, 3.16], "N8": [11.22, 1.05, 9.98], "N9": [2.45, 9.31, 1.1], "N10": [0.33, 5.61, 5.06], "N11": [7.03, 7.51, 9.93], "N12": [4.31, 1.19, 1.29], "N13": [8.2, 6.93, 7.5], "N14": [7.2, 0.73, 1.1], "N15": [5.28, 9.98, 1.99], "N16": [6.26, 11.31, 6.02], "N17": [2.19, 2.65, 9.19], "N18": [9.1, 6.66, 4.91], "N19": [1.09, 6.95, 7.54], "N20": [9.8, 6.37, 9.81], "O21": [4.19, 5.6, 5.84], "O22": [6.23, 3.07, 0.58], "O23": [2.22, 8.06, 9.94], "O24": [4.86, 5.73, 10.52], "O25": [0.94, 4.33, 7.57], "O26": [7.29, 8.11, 3.23], "O27": [6.69, 2.39, 7.07], "O28": [11.41, 8.08, 5.4], "O29": [8.11, 5.45, 2.86], "O30": [5.93, 6.0, 7.82], "O31": [3.61, 6.83, 8.09], "O32": [10.62, 11.05, 7.28], "O33": [7.74, 1.95, 4.75], "O34": [1.38, 9.65, 6.94], "O35": [5.77, 0.77, 3.4], "O36": [5.89, 3.79, 4.95], "O37": [8.21, 4.31, 6.11], "O38": [3.22, 10.98, 3.24], "O39": [0.96, 0.05, 1.4], "O40": [11.27, 3.72, 9.96], "O41": [10.38, 4.05, 3.48], "O42": [2.35, 0.18, 10.29], "O43": [8.47, 3.08, 1.95], "O44": [10.83, 7.11, 2.96], "O45": [11.01, 2.24, 1.1], "O46": [3.73, 8.16, 3.11], "O47": [1.71, 4.38, 3.02], "O48": [0.44, 7.33, 0.61], "O49": [10.23, 5.76, 7.17], "O50": [0.22, 10.03, 10.8], "O51": [4.71, 2.51, 9.94], "O52": [1.6, 0.58, 7.84], "O53": [6.08, 8.7, 7.55], "O54": [3.87, 2.71, 3.37], "O55": [4.31, 1.54, 7.54], "O56": [10.2, 5.16, 1.26], "O57": [7.99, 11.05, 3.52], "O58": [0.58, 2.87, 4.9], "O59": [8.27, 10.01, 7.29], "O60": [7.67, 9.54, 1.24], "O61": [1.11, 0.33, 5.26], "O62": [4.05, 4.14, 7.96], "O63": [9.16, 7.47, 0.86], "O64": [9.38, 10.39, 9.61], "O65": [6.46, 6.28, 4.73], "O66": [7.49, 5.68, 11.44], "O67": [6.15, 11.28, 8.44], "O68": [10.83, 0.9, 3.4], "O69": [8.9, 2.52, 10.7], "O70": [1.83, 1.58, 3.05], "Si71": [0.71, 1.43, 4.19], "Si72": [5.82, 1.01, 7.18], "Si73": [3.29, 4.06, 2.65], "Si74": [7.16, 3.13, 5.7], "Si75": [1.98, 7.77, 0.42], "Si76": [6.14, 6.56, 11.08], "Si77": [6.46, 8.71, 1.93], "Si78": [10.53, 6.76, 1.38], "Si79": [0.43, 4.24, 4.03], "Si80": [8.2, 10.95, 1.85], "Si81": [5.21, 5.24, 4.64], "Si82": [10.77, 6.86, 4.54], "Si83": [9.67, 10.0, 8.05], "Si84": [0.43, 5.59, 6.76], "Si85": [7.76, 6.69, 3.84], "Si86": [3.83, 2.69, 8.61], "Si87": [10.4, 10.98, 10.72], "Si88": [9.7, 7.01, 8.34], "Si89": [2.21, 6.85, 8.86], "Si90": [10.54, 2.49, 10.7], "Si91": [0.77, 11.15, 6.87], "Si92": [4.67, 2.62, 0.38], "Si93": [5.69, 0.29, 1.81], "Si94": [3.62, 9.64, 2.38], "Si95": [8.71, 5.83, 6.33], "Si96": [0.4, 8.38, 6.9], "Si97": [3.38, 1.22, 2.77], "Si98": [1.27, 4.06, 9.17], "Si99": [7.68, 2.35, 0.74], "Si100": [6.68, 10.19, 7.3], "Si101": [4.44, 5.62, 7.44], "Si102": [7.05, 0.5, 4.37], "Si103": [8.53, 6.79, 10.74], "Si104": [6.75, 7.35, 8.24], "Si105": [4.18, 6.84, 2.22], "Si106": [1.48, 10.52, 0.4], "Si107": [1.43, 1.13, 9.33], "Si108": [9.27, 4.42, 2.36], "Si109": [3.35, 5.38, 11.11], "Si110": [11.04, 0.76, 1.8], "Na111": [6.82, 3.42, 9.24]}}, "gap_in_hse06_ev": 5.08, "gap_in_r2scan_ev": 4.14, "levels": [{"charges": "+1/0", "above_valence_edge_in_hse06_ev": 4.14, "below_conduction_edge_in_hse06_ev": 0.94, "above_valence_edge_in_r2scan_ev": 3.35, "notes_on_hse06": ["Here a carrier lies mainly on the film's atoms beyond the defect's first neighbours at charge 0, in a trap that the film has anyway or that the defect made."]}], "states_in_hse06": [{"charge": "+1", "unpaired_electrons": 0, "lowest_of_the_charges_tried_at_fermi_levels": "below 4.14 eV", "formation_energy_in_r2scan_ev": -3.13, "correction_included_in_hse06_ev": 0.46, "bonds_of_the_added_Na": "O at 2.54, O at 2.62, O at 2.65, O at 2.73, O at 2.74, O at 2.76 Å", "unpaired_electrons_tried_in_either_method": [0], "starts": {"HSE06": 1, "r²SCAN": 7}, "largest_force_ev_per_angstrom": 0.017, "relaxed_positions_of_atoms_that_moved_over_0.15_angstrom": {"Na111": [6.99, 4.02, 9.32]}}, {"charge": "0", "unpaired_electrons": 1, "carriers": "some trapped elsewhere in the film", "lowest_of_the_charges_tried_at_fermi_levels": "above 4.14 eV", "formation_energy_in_r2scan_ev": 0.22, "bonds_of_the_added_Na": "O at 2.50, O at 2.51, O at 2.63, O at 2.73 Å", "atoms_with_most_spin": [{"atom": "Si72", "spin": 0.57, "from_the_added_atom_angstrom": 3.8, "bonds": "O at 1.67, O at 1.69, O at 1.75, N at 2.13 Å"}, {"atom": "N16", "spin": 0.15, "from_the_added_atom_angstrom": 5.4, "bonds": "Si at 1.65, Si at 1.67, Si at 2.13 Å"}], "unpaired_electrons_tried_in_either_method": [1], "starts": {"HSE06": 2, "r²SCAN": 15}, "largest_force_ev_per_angstrom": 0.018, "relaxed_positions_of_atoms_that_moved_over_0.15_angstrom": {"N16": [6.44, 10.99, 5.77], "O27": [6.51, 2.29, 7.03], "O30": [5.9, 5.9, 7.94], "O51": [4.73, 2.69, 9.95], "O52": [1.45, 0.68, 7.8], "O53": [6.01, 8.57, 7.46], "O55": [4.09, 1.56, 7.67], "O59": [8.12, 9.91, 7.57], "O67": [5.75, 11.17, 8.12], "Si72": [5.42, 0.93, 6.85], "Si100": [6.57, 10.11, 7.18], "Na111": [6.84, 3.71, 9.06]}}], "notes_on_the_results": {"warnings": ["HSE06 often shares a hole between two O in silica, as at five of our six sites of Al there, where spin resonance finds it on one."]}}